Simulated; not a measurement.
{"formula": "NiV2O6·4H2O", "space_group": "C2/c", "property": "surface energy and band edges", "of": {"face": "(1 1 0)", "terminations": ["O2H3, with Ni at 0.29 Å beneath it as cut", "H, with O at 0.24 Å beneath it as cut"]}, "method": {"name": "r²SCAN+U (U = 2.4 eV on Ni and 1 eV on V) on a slab", "program": "dft"}, "notes": ["The cut breaks 3.7 Ni–O (2.05 to 2.11 Å) and 1.9 O–H (0.97 Å) bonds per nm², besides 5.6 H···O (1.79 Å) hydrogen bonds, for the two new faces together.", "The slab's two sides differ, so its energy and stress are their means, and any pair of numbers is in the order of the terminations.", "With a U, the d or f electrons at a face may have several states, and no other was sought.", "The slab is bare and stoichiometric. A learned potential (PET-OMat) chose its cut.", "The remaining notes are on the crystal's structure and ground state.", "In our tests on oxides of divalent Mn or Ni, the gap in r²SCAN with a U was mostly too narrow, by up to 1.8 eV.", "r²SCAN+U can choose the wrong magnetic order, or give one to a crystal that really has none."], "caution": "Some of these results are doubtful; see the notes after them.", "values": {"mean_surface_energy_J_per_m2": null, "ionisation_energy_eV": null, "electron_affinity_eV": null}, "structure": {"cell": {"a": 13.422, "b": 9.599, "c": 6.849, "beta": 112.04}, "sites": [["Ni", "4c", 0.25, 0.25, 0], ["V", "8f", 0.1046, 0.0315, 0.1941], ["O", "8f", 0.059, 0.0477, 0.4257], ["O", "8f", 0.1153, 0.3337, 0.7884], ["O", "8f", 0.1269, 0.3954, 0.4157], ["O", "8f", 0.1563, 0.1833, 0.1704], ["O", "8f", 0.2083, 0.0714, 0.8234], ["H", "8f", 0.1018, 0.4296, 0.8197], ["H", "8f", 0.1131, 0.3376, 0.6433], ["H", "8f", 0.1345, 0.326, 0.3177], ["H", "8f", 0.199, 0.43, 0.4939]], "relaxed_in": "r²SCAN+U (U = 2.4 eV on Ni and 1 eV on V)", "starting_structure": "a calculated one from the Materials Project", "slab": {"atoms": 126, "thickness_A": 22.8, "surface_cell": {"a": 6.85, "b": 8.25, "gamma": 72.2}}}, "ground_state": {"method": "r²SCAN+U", "program": "dft", "energy_above_hull_meV_per_atom": 15, "magnetic_order": "antiferromagnetic", "kind_of_order_is_decided_in_this_method": false}, "notes_on_the_results": {"notes": ["As cut, the slab has an electric field inside, from a polar cut or from charge that passes between its sides, and it wasn't relaxed. Another termination of this face needn't have one. Such a field tilts a slab's levels, and makes its energy depend on its thickness. So its figures are unreliable, and none is given as a value.", "The remaining notes are on the crystal's structure and ground state.", "The magnetic order is undecided, since the lowest states are too close to rank with confidence.", "The gap depends on the order: in r²SCAN+U and on the same k-points, another state, with a net moment of 2.0 μB per formula unit, has a gap that is 0.10 eV narrower."], "on_the_method": {"known_error": "None applies, since it gives no value."}}, "run_times": {"this_property": ["The learned potential PET-OMat, first guess at the structure, which DFT may not use (42 atoms): 14 s on 4 vCPUs (AMD EPYC).", "The learned potential PET-OMat, screening and relaxations of candidate slabs, 5 runs: from 7.5 min (at most 96 atoms, 1 face) to 18 min (at most 200 atoms, 7 faces) on 16 vCPUs (AMD EPYC), summing to 60 min.", "r²SCAN+U relaxation in a fixed cell, 5 runs (spin-polarised, cell with vacuum): from 48 s (84 atoms, 6 k-points, 5 steps) to 3.1 min (126 atoms, 4 k-points, 10 steps) on 16 vCPUs, summing to 10 min.", "r²SCAN+U single point, 14 runs (spin-polarised): from 13 s (42 atoms, 36 k-points) to 13 min (126 atoms, 56 k-points, cell with vacuum) on 16 vCPUs, summing to 26 min.", "r²SCAN+U single point with band energies, 3 runs (spin-polarised): from 13 s (42 atoms, 3×3×3 k-mesh, bands at 1 k-point) to 4.5 min (126 atoms, 9 k-points, bands at 20 k-points, cell with vacuum) on 16 vCPUs (AMD EPYC), summing to 6.8 min.", "HSE06 single point with band energies (42 atoms, 3×3×3 k-mesh, bands at 4 k-points, spin-polarised): 97 s on 16 vCPUs (AMD EPYC).", "HSE06 single point, 2 runs (84 atoms, 4 k-points, spin-polarised, cell with vacuum): 2.3 to 2.9 min each on 16 vCPUs (AMD EPYC).", "Together these used 29 vCPU-hours.", "These runs were for 4 cuts of its faces together."]}}